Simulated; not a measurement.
{"formula": "RbK2Au3Sb2", "space_group": "R-3m", "property": "effective masses", "method": {"name": "r²SCAN+rVV10 without spin–orbit coupling or phonons, as the bare bands' conductivity masses, averaged over each edge's carriers at 300 K", "program": "The DFT code and BoltzTraP2 26.3.1", "known_error": "In our tests against HSE06 with spin–orbit coupling, r²SCAN's mean masses were 8% off for the electrons of 12 semiconductors and 13% off for the holes of nine, which were mostly too light."}, "notes": ["A carrier's mass is the harmonic mean over directions.", "The distance to the next band is the least at one k-point, among the states within 0.1 eV of the edge.", "Spin–orbit coupling on its heavy atoms can change the masses markedly.", "Coordinates of k are in the reciprocal axes of the conventional cell.", "The remaining notes are on the crystal's structure and ground state.", "Without spin–orbit coupling, a narrow gap in r²SCAN+rVV10 of a compound of Sb, Te, Hg or Tl can be too wide as well as too narrow.", "With spin–orbit coupling a gap in r²SCAN+rVV10 is usually too narrow, so it needn't be nearer the real one than the gap without."], "structure": {"cell": {"a": 6.213, "c": 21.608}, "sites": [["Rb", "3a", 0, 0, 0], ["K", "6c", 0, 0, 0.4205], ["Au", "9d", 0.5, 0, 0.5], ["Sb", "6c", 0, 0, 0.2586]], "relaxed_in": "r²SCAN+rVV10", "starting_structure": "a calculated one from the Open Quantum Materials Database"}, "values": {"electron_mass_mₑ": 0.23, "electron_masses_by_direction_mₑ": {"in the ab plane": 0.16, "along c": 1.4}, "electron_density_of_states_mass_mₑ": 0.31, "effective_density_of_conduction_states_at_300_K_per_cm3": 4.4e+18, "conduction_bottom_at": "zone-boundary point k = (0, 0, 1.5)", "distance_to_the_next_conduction_band_eV": 0.74, "hole_mass_mₑ": 0.45, "hole_masses_by_direction_mₑ": {"in the ab plane": 0.68, "along c": 0.26}, "hole_density_of_states_mass_mₑ": 2.4, "effective_density_of_valence_states_at_300_K_per_cm3": 9.5e+19, "valence_top_at": "zone-boundary point k = (0, 0.5, 1)", "distance_to_the_next_valence_band_eV": 0.0}, "ground_state": {"method": "r²SCAN+rVV10", "program": "dft", "energy_above_hull_meV_per_atom": 0, "magnetic_order": "none"}, "run_times": {"this_property": ["r²SCAN+rVV10 single point with band energies (8 atoms, 50 k-points, bands at 32 k-points): 18 s on 4 vCPUs (Intel Xeon).", "r²SCAN+rVV10 single point with band energies, 5 runs (8 atoms, 50 k-points): from 6 s (bands at 260 k-points) to 25 s (bands at 320 k-points) on 16 vCPUs, summing to 86 s.", "BoltzTraP2, band interpolation and Boltzmann transport (8 atoms, 4 bands, 707 irreducible k-points): 21 s on 4 vCPUs (AMD EPYC).", "Together these used 26 vCPU-minutes."]}}